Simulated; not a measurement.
{"formula": "ScIrO4", "space_group": "P2_1/c", "property": "electronic permittivity and Born charges", "method": {"name": "HSE06 perturbation theory, with the ions held, on the structure from r²SCAN, in its magnetic order", "program": "dft", "known_error": "In our tests of HSE06 on 15 magnetic insulators, beside four in which it gave no value or didn't finish, the electronic permittivity was typically 6% from the measured one, and no crystal's mean error was much over 10%, except in two compounds of Eu, whose values were 20 and 51% too high, but no tested crystal had a moment on a 4d or 5d metal."}, "notes": ["The indices and the reflectance, at normal incidence, hold well below the gap and above the vibrations, and the polarisability is by Clausius and Mossotti's relation. A single permittivity is a mean over directions, and the single index and the reflectance follow from the mean electronic permittivity. The principal indices are listed lowest first, and the birefringence is their spread.", "Tensors have x along a and y in the plane of a and b, and a Born tensor is that of the atom at its site's listed position, with a row for each direction of the field. An element's sites are numbered in the structure's order.", "The structure's stability wasn't tested in HSE06.", "The remaining notes are on the crystal's structure and ground state.", "The ground state's two gaps alone don't show whether spin–orbit coupling has inverted the bands.", "With spin–orbit coupling a gap in r²SCAN is usually too narrow, unless the bands are inverted, so it needn't be nearer the real one than the gap without.", "The magnetic orders were compared without spin–orbit coupling, which is strong on Ir, and can change which is lowest.", "r²SCAN can choose the wrong magnetic order, or give one to a crystal that really has none."], "caution": "Some of these results are doubtful; see the notes after them.", "values": {"electronic_permittivity": 10.5, "refractive_index": 3.24, "principal_refractive_indices": [2.81, 3.269, 3.582], "birefringence": 0.772, "reflectance_below_the_gap": 0.279, "electronic_polarisability_Å3_per_formula_unit": 12.2, "electronic_permittivity_tensor": [[7.91, 0, -0.22], [0, 12.8, 0], [-0.22, 0, 10.7]], "born_charges_e": [{"site": "Sc", "mean": 4.6, "tensor": [[5.31, 0.98, 0.26], [-1.09, 4.45, -0.15], [0.23, 0.23, 4.03]]}, {"site": "Ir", "mean": 4.31, "tensor": [[4.14, 0.04, -0.79], [0.91, 1.37, 1.18], [-0.21, 1.92, 7.4]]}, {"site": "O1", "mean": -3.23, "tensor": [[-4.95, -0.26, -0.34], [-1.5, -2.91, 0.3], [-0.29, 0.37, -1.81]]}, {"site": "O2", "mean": -2.46, "tensor": [[-2.14, 1.38, -0.56], [0.94, -2.18, 0.57], [-0.27, 1.35, -3.05]]}, {"site": "O3", "mean": -2.54, "tensor": [[-0.94, -0.31, 0.92], [-0.6, -0.91, 0.36], [0.36, 0, -5.77]]}, {"site": "O4", "mean": -0.68, "tensor": [[-1.41, -0.08, 0.51], [-0.05, 0.18, 0.3], [0.17, -0.17, -0.81]]}]}, "structure": {"cell": {"a": 7.371, "b": 5.149, "c": 7.178, "beta": 100.23}, "sites": [["Sc", "4e", 0.1594, 0.241, 0.3578], ["Ir", "4e", 0.333, 0.7429, 0.1952], ["O", "4e", 0.0955, 0.5668, 0.1904], ["O", "4e", 0.2017, 0.0574, 0.1034], ["O", "4e", 0.3247, 0.5992, 0.9416], ["O", "4e", 0.4339, 0.0917, 0.8088]], "relaxed_in": "r²SCAN", "starting_structure": "a calculated one from the Alexandria database"}, "ground_state": {"method": "r²SCAN", "program": "dft", "energy_above_hull_meV_per_atom": 29, "magnetic_order": "antiferromagnetic"}, "notes_on_the_results": {"notes": ["Those differ slightly, which adds to the error of any difference between the runs, and can by itself fail a check.", "The field's first k-mesh was too coarse, so HSE06's response is from a finer one.", "Where the gap without exact exchange is narrow or closed, as it is here, HSE06's electronic permittivity can be far off.", "Spin–orbit coupling more than halves the gap in r²SCAN, so these values, which leave it out, may be far off.", "The remaining notes are on the crystal's structure and ground state.", "Without a U, the gap in r²SCAN of a compound with moments on an open d shell can be several times too narrow.", "By the formula's charges, its Ir has four 5d electrons, and in an octahedron spin–orbit coupling usually leaves such an ion with no moment (J = 0). So the real crystal may well have no moments on Ir, and no order of them. In our tests K₂OsBr₆ and Ba₂YIrO₆ kept their moments even with the coupling, though both are really non-magnetic (Warzanowski et al., doi:10.1103/PhysRevB.108.125120, 2023; and Hammerath et al., arXiv:1707.06027, 2017)."]}, "run_times": {"this_property": ["HSE06 single point (24 atoms, 32 k-points, spin-polarised): 2.2 min on 16 vCPUs (AMD EPYC).", "HSE06 DFPT permittivity and Born charges with their ground state (24 atoms, 32 k-points, spin-polarised): 52 min on 32 vCPUs (AMD EPYC).", "PBEsol+U single point, 10 runs (24 atoms, spin-polarised): from 18 s to 34 s (both of those: 36 k-points) on 4 vCPUs, summing to 4.0 min.", "PBEsol+U single point (24 atoms, 144 k-points, spin-polarised): 28 s on 16 vCPUs (AMD EPYC).", "PBEsol+U search for the lowest filling of the orbitals, 2 runs (24 atoms, 12 k-points, spin-polarised, light settings): 15 to 17 s each on 4 vCPUs (AMD EPYC).", "PBEsol+U single point with band energies, 3 runs (24 atoms, 144 k-points, spin-polarised): from 32 s (bands at 37 k-points) to 68 s (bands at 163 k-points) on 16 vCPUs (AMD EPYC), summing to 2.4 min.", "HSE06 DFPT permittivity and Born charges with their ground state (24 atoms, 128 k-points, further k-points of its own for the field's response, spin-polarised): 39 min on 32 vCPUs (AMD EPYC).", "Together these used 51 vCPU-hours."]}}